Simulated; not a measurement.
{"formula": "C6H14Ge3N2O6", "space_group": "P2_12_12", "property": "electric field gradients and quadrupole couplings", "method": {"name": "r²SCAN+rVV10", "program": "dft", "known_error": "In our tests on 74 crystals, 83 quadrupole couplings of various elements lay typically 10% from the measured ones, and within 25% four times in five, though small ones can be far off."}, "notes": ["The gradients are for atoms at rest. Vzz is the tensor's principal value of largest size. A coupling is the size of eQVzz/h, for the isotope's tabulated quadrupole moment Q (Stone, IAEA, INDC(NDS)-0833, 2021). A site's number counts its element's sites in the structure's order.", "Our tests had no ²H, and no ¹⁴N in a molecule. Where water or a CH₃, NH₃ or NH₄ group turns, a measured coupling is an average, and can be far smaller.", "The remaining notes are on the crystal's structure and ground state.", "The gap in r²SCAN+rVV10 is typically 20 to 30% too narrow, by our tests."], "caution": "Some of these results are doubtful; see the notes after them.", "structure": {"cell": {"a": 5.304, "b": 7.359, "c": 14.632}, "sites": [["N", "4c", 0.1872, 0.1342, 0.2166], ["H", "4c", 0.0592, 0.2689, 0.3855], ["H", "4c", 0.126, 0.2657, 0.2167], ["H", "4c", 0.1231, 0.7012, 0.6136], ["H", "4c", 0.1265, 0.6354, 0.8021], ["H", "4c", 0.165, 0.121, 0.5349], ["H", "4c", 0.2305, 0.4268, 0.5229], ["H", "4c", 0.2618, 0.9175, 0.3017], ["Ge", "2a", 0, 0, 0.1112], ["Ge", "4c", 0.2358, 0.1208, 0.9168], ["C", "4c", 0.1335, 0.0387, 0.4737], ["C", "4c", 0.1366, 0.0361, 0.3019], ["C", "4c", 0.1835, 0.1495, 0.3874], ["O", "2a", 0, 0, 0.8579], ["O", "2b", 0, 0.5, 0.1227], ["O", "4c", 0.1764, 0.1442, 0.0326], ["O", "4c", 0.2417, 0.3339, 0.866]], "relaxed_in": "r²SCAN+rVV10", "starting_structure": "a measured one from the Crystallography Open Database"}, "values": {"sites": {"N": {"Vzz_1e21_V_per_m2": -5.94, "asymmetry": 0.52, "Vzz_axis": "at 71° to the line to its nearest atom, an H", "isotope": "14N", "quadrupole_coupling_size_MHz": 2.93, "highest_NQR_line_MHz": 2.58}, "H1": {"Vzz_1e21_V_per_m2": 2.69, "asymmetry": 0.02, "isotope": "2H", "quadrupole_coupling_size_MHz": 0.186, "highest_NQR_line_MHz": 0.14}, "H2": {"Vzz_1e21_V_per_m2": 3.31, "asymmetry": 0.09, "isotope": "2H", "quadrupole_coupling_size_MHz": 0.228, "highest_NQR_line_MHz": 0.176}, "H3": {"Vzz_1e21_V_per_m2": 2.76, "asymmetry": 0.02, "isotope": "2H", "quadrupole_coupling_size_MHz": 0.191, "highest_NQR_line_MHz": 0.144}, "H4": {"Vzz_1e21_V_per_m2": 3.08, "asymmetry": 0.11, "isotope": "2H", "quadrupole_coupling_size_MHz": 0.213, "highest_NQR_line_MHz": 0.165}, "H5": {"Vzz_1e21_V_per_m2": 2.77, "asymmetry": 0.02, "isotope": "2H", "quadrupole_coupling_size_MHz": 0.192, "highest_NQR_line_MHz": 0.145}, "H6": {"Vzz_1e21_V_per_m2": 2.73, "asymmetry": 0.02, "isotope": "2H", "quadrupole_coupling_size_MHz": 0.189, "highest_NQR_line_MHz": 0.142}, "H7": {"Vzz_1e21_V_per_m2": 2.63, "asymmetry": 0.05, "isotope": "2H", "quadrupole_coupling_size_MHz": 0.182, "highest_NQR_line_MHz": 0.139}, "Ge1": {"Vzz_1e21_V_per_m2": -2.69, "asymmetry": 0.01, "isotope": "73Ge", "quadrupole_coupling_size_MHz": 12.8, "highest_NQR_line_MHz": 2.13}, "Ge2": {"Vzz_1e21_V_per_m2": 5.28, "asymmetry": 0.43, "isotope": "73Ge", "quadrupole_coupling_size_MHz": 25.0, "highest_NQR_line_MHz": 4.1}, "C1": {"Vzz_1e21_V_per_m2": -0.39, "asymmetry": 0.59}, "C2": {"Vzz_1e21_V_per_m2": 2.32, "asymmetry": 0.22}, "C3": {"Vzz_1e21_V_per_m2": -0.33, "asymmetry": 0.33}, "O1": {"Vzz_1e21_V_per_m2": 9.72, "asymmetry": 1.0, "isotope": "17O", "quadrupole_coupling_size_MHz": 6.01, "highest_NQR_line_MHz": 1.59}, "O2": {"Vzz_1e21_V_per_m2": 11.8, "asymmetry": 0.69, "isotope": "17O", "quadrupole_coupling_size_MHz": 7.33, "highest_NQR_line_MHz": 2.04}, "O3": {"Vzz_1e21_V_per_m2": 11.8, "asymmetry": 0.53, "isotope": "17O", "quadrupole_coupling_size_MHz": 7.3, "highest_NQR_line_MHz": 2.09}, "O4": {"Vzz_1e21_V_per_m2": 10.1, "asymmetry": 0.94, "isotope": "17O", "quadrupole_coupling_size_MHz": 6.24, "highest_NQR_line_MHz": 1.67}}}, "ground_state": {"method": "r²SCAN+rVV10", "program": "dft", "energy_above_hull_meV_per_atom": 62, "magnetic_order": "none"}, "notes_on_the_results": {"notes": ["By Löwdin's projections, N's p orbital along the axis of Vzz holds 1.58 electrons, and the two across it 1.29 each on average. These counts move charge from anions to cations, so they compare only between sites with like neighbours, and to about 0.03 electron. In our tests such counts followed large changes of a gradient, but not always those of about 10%.", "Where the asymmetry is near 1, Vzz's sign and axis say little."]}, "run_times": {"this_property": ["r²SCAN+rVV10 single point with electric field gradients (62 atoms, 64 k-points): 27 s on 16 vCPUs (AMD EPYC).", "r²SCAN+rVV10 single point (62 atoms, 64 k-points): 38 s on 16 vCPUs (AMD EPYC).", "Together these used 17 vCPU-minutes."]}}